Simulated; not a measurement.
{"formula": "Al5C3N", "space_group": "P6_3mc", "property": "point defect", "of": {"defect": "Si on Al's site", "site": ["Al", "2b", "1/3", "2/3", 0.0846]}, "method": {"name": "r²SCAN supercell at one k-point, searched from several starting structures in PBEsol, corrected for its size, and set against HSE06's band edges", "program": "VASP 6.6.1, with our DFT code for the band edges and the permittivity, and pydefect 0.10.1 for the correction", "known_error": "Twenty donors' levels were 0.15 eV from measured ones on average, but the seven deeper than 0.1 eV were 0.4 off and the worst 1.4; formation energies were 0.5 eV off for Schottky and Frenkel pairs, nearly all in halides, and a like calculation of neutral oxygen vacancies was 0.8 eV off."}, "notes": ["Charges from +1 to −1 were calculated, in a supercell of 126 atoms whose images lie 8.7 Å apart. There, at one mean-value k-point, away from Γ, VASP relaxed ten defect structures with PBEsol, and then, with r²SCAN, the best at each charge that the defect held. A relaxation stops, often at its first step in the second functional, once it is predicted to gain under 4 meV more in the first or 8 meV in the second, and that gain is counted. One that runs out of steps may have up to 50 meV left. The size correction (after Kumagai and Oba) uses a static permittivity of 13.8 to 14.4 by axis. Of three sites it is on the one that is lowest at a charge of +1, by 1.65 and 1.89 eV in PBEsol. Its other charges were started only there, and on another site its levels may differ. Of the five sites that Al has, only three were calculated.", "Aligned by the mean electrostatic potential, HSE06's valence-band top lies 0.52 eV below r²SCAN's, and its conduction-band bottom 0.04 eV below r²SCAN's, whose gap is 1.14 eV with the supercell's settings. Unless it is said below, a deep level stays put while those edges move, so its depth changes by that edge's shift.", "Only the nearest neighbours are listed, so longer bonds may be left out.", "The remaining notes are on the crystal's structure and ground state.", "A real form can lie above another if it is made at high pressure or temperature. DFT can also misrank two forms, as r²SCAN puts rutile above anatase, and hcp Co above bcc.", "The gap in r²SCAN is typically 20 to 30% too narrow, by our tests."], "caution": "Some of these results are doubtful; see the notes after them.", "values": {"host_band_gap_eV": 1.63, "stable_charges": [1, 0], "further_charges_may_be_stable": true, "transition_levels": [{"charges": "+1/0", "above_valence_band_eV": null, "below_conduction_band_eV": null}], "formation_energy_with_fermi_level_at_valence_band_top_eV": {"+1": -1.32, "0": null}, "formation_energy_with_fermi_level_in_mid_gap_eV": -0.51, "growth_for_these_energies": {"favours_the_defect": "most", "chemical_potentials_from_elements_at_0_K_eV": {"Si": -0.09, "Al": 0.0}, "in_equilibrium_with": ["the phases into which the crystal would decompose, in its place", "elemental Al", "solid AlN from the Materials Project", "solid SiC from the Materials Project"]}}, "structure": {"cell": {"a": 3.289, "c": 21.682}, "sites": [["Al", "2a", 0, 0, 0], ["Al", "2a", 0, 0, 0.1883], ["Al", "2b", "1/3", "2/3", 0.0846], ["Al", "2b", "1/3", "2/3", 0.3028], ["Al", "2b", "1/3", "2/3", 0.8946], ["C", "2a", 0, 0, 0.0985], ["C", "2a", 0, 0, 0.3455], ["C", "2b", "1/3", "2/3", 0.9817], ["N", "2b", "1/3", "2/3", 0.218]], "relaxed_in": "r²SCAN", "starting_structure": "a measured one from the Crystallography Open Database"}, "ground_state": {"method": "r²SCAN", "program": "our DFT code", "energy_above_hull_meV_per_atom": 55, "magnetic_order": "none"}, "notes_on_the_results": {"notes": ["The level (+1/0) isn't settled: at a charge of 0, not every starting structure settled in the search for a distortion that traps its electron. It isn't known whether the defect can turn negative.", "At a charge of +1, it has 4 C at 1.84 to 2.06 Å, where Al had 4 C at 1.92 to 2.23 Å.", "These energies put the crystal 55 meV per atom above its competing phases of other formulas, so it is taken as level with them, which narrows the chemical potentials' range or fixes them.", "At a charge of −1 the extra electrons spread widely from each of the search's usual starting structures that settled in PBEsol, whose conduction band lies too low. So four distorted starting structures were relaxed again at a k-point where that band lies 0.91 eV higher. None gave a settled structure with those electrons localised in the gap. A DX centre isn't ruled out.", "These further numbers aren't settled. With a calculated band mass of 0.36 free-electron masses, a hydrogen-like model would bind the electron at a charge of 0 by roughly 0.025 eV.", "These numbers aren't settled, and are only for information. With the Fermi level at the valence-band top, the formation energy came out at 0.28 eV or less at a charge of 0. A bound isn't a run's energy, but that of the next charge with a weakly bound carrier added.", "N₂ is taken as no richer than at 1000 K and 1 bar, and all else is at 0 K. With the Fermi level less than 1.32 eV above the valence-band top its energy is below zero, so it would form until it had pushed the Fermi level back. No growth is in equilibrium with so unstable a crystal. Its own atoms' chemical potentials are on average 0.05 eV higher than those that are used, and one element's may be several times that, which would shift the formation energies, but not the levels.", "The remaining notes are on the crystal's structure and ground state.", "Another structure of this formula, one from the Materials Project in space group P6_3/mmc, lies 9 meV per atom below the crystal."]}, "run_times": {"this_property": ["Our DFT code, r²SCAN single point (18 atoms, 98 k-points): 10 s on 4 vCPUs (AMD EPYC).", "Our DFT code, HSE06 single point (18 atoms, 128 k-points): 36 s on 16 vCPUs (AMD EPYC).", "Our DFT code, r²SCAN single point with band energies (18 atoms, 162 k-points, bands at 4 k-points): 32 s on 4 vCPUs (Intel Xeon).", "Our DFT code, r²SCAN DFPT Γ-point phonons, permittivity and Born charges with their ground state (18 atoms, 128 k-points, further k-points of its own for the field's response): 39 s on 16 vCPUs (AMD EPYC).", "pydefect, finite-size charge corrections, 9 runs: 2 to 3 s each on 4 vCPUs (AMD EPYC), summing to 23 s.", "Its runs, timed or not, include those on the perfect crystal, and any on an element, but not those behind its hull of competing phases."]}}